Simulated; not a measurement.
{"formula": "Ti8Si2C3N3", "space_group": "P-3m1", "property": "electric field gradients and quadrupole couplings", "method": {"name": "r²SCAN", "program": "dft", "known_error": "In our tests on 74 crystals, 83 quadrupole couplings of various elements lay typically 10% from the measured ones, and within 25% four times in five, though small ones can be far off."}, "notes": ["The gradients are for atoms at rest. Vzz is the tensor's principal value of largest size. A coupling is the size of eQVzz/h, for the isotope's tabulated quadrupole moment Q (Stone, IAEA, INDC(NDS)-0833, 2021). A site's number counts its element's sites in the structure's order."], "caution": "Some of these results are doubtful; see the notes after them.", "values": {"sites": {"Ti1": {"Vzz_1e21_V_per_m2": 1.69, "asymmetry": 0.0, "isotope": "49Ti", "quadrupole_coupling_size_MHz": 10.1, "highest_NQR_line_MHz": 2.16}, "Ti2": {"Vzz_1e21_V_per_m2": 0.32, "asymmetry": 0.0, "isotope": "49Ti", "quadrupole_coupling_size_MHz": 1.89, "highest_NQR_line_MHz": 0.405}, "Ti3": {"Vzz_1e21_V_per_m2": 0.12, "asymmetry": 0.0, "isotope": "49Ti", "quadrupole_coupling_size_MHz": 0.731, "highest_NQR_line_MHz": 0.157}, "Ti4": {"Vzz_1e21_V_per_m2": 0.01}, "Si": {"Vzz_1e21_V_per_m2": -8.15, "asymmetry": 0.0}, "C1": {"Vzz_1e21_V_per_m2": 0.36, "asymmetry": 0.0}, "C2": {"Vzz_1e21_V_per_m2": 0.28, "asymmetry": 0.0}, "N1": {"Vzz_1e21_V_per_m2": -0.39, "asymmetry": 0.0, "Vzz_axis": "along c", "isotope": "14N", "quadrupole_coupling_size_MHz": 0.194, "highest_NQR_line_MHz": 0.145}, "N2": {"Vzz_1e21_V_per_m2": 0.02}}}, "structure": {"cell": {"a": 3.028, "c": 22.568}, "sites": [["Ti", "2c", 0, 0, 0.1624], ["Ti", "2c", 0, 0, 0.3415], ["Ti", "2d", "1/3", "2/3", 0.0542], ["Ti", "2d", "1/3", "2/3", 0.4449], ["Si", "2d", "1/3", "2/3", 0.2517], ["C", "1a", 0, 0, 0], ["C", "2d", "1/3", "2/3", 0.8873], ["N", "1b", 0, 0, 0.5], ["N", "2d", "1/3", "2/3", 0.6078]], "relaxed_in": "r²SCAN", "starting_structure": "a calculated one from the Open Quantum Materials Database"}, "ground_state": {"method": "r²SCAN", "program": "dft", "energy_above_hull_meV_per_atom": 45, "magnetic_order": "none"}, "notes_on_the_results": {"notes": ["At N2, a coarser mesh of k-points changes the gradient by 34%.", "By Löwdin's projections, N1's p orbital along the axis of Vzz holds 1.45 electrons, and the two across it 1.44 each on average; N2's p orbital along the axis of Vzz holds 1.42 electrons, and the two across it 1.42 each on average. These counts move charge from anions to cations, so they compare only between sites with like neighbours, and to about 0.03 electron. In our tests an imbalance of under 0.2 electron followed the gradient poorly.", "At Ti1, Ti2, Ti3, Ti4, Si, C1 and C2, a coarser mesh of k-points may change the gradient by up to a quarter, or by 0.04 × 10²¹ V/m² where it is small.", "At Ti4 the asymmetry comes out as 0.00, and 49Ti's coupling and highest NQR line as 0.074 and 0.016 MHz. Only Vzz is given as a value, and it shows only that the gradient is near zero, since in a metal so small a one may be mostly the k-mesh's noise.", "At N2 the asymmetry comes out as 0.00, with Vzz along c, and 14N's coupling and highest NQR line as 0.0092 and 0.0069 MHz. Only Vzz is given as a value, and it shows only that the gradient is near zero, since in a metal so small a one may be mostly the k-mesh's noise."]}, "run_times": {"this_property": ["r²SCAN single point with electric field gradients, 2 runs (16 atoms): 8 s (768 k-points) and 13 s (1,296 k-points) on 16 vCPUs (AMD EPYC).", "r²SCAN single point (16 atoms, 768 k-points): 14 s on 16 vCPUs (AMD EPYC).", "Together these used 9.3 vCPU-minutes."]}}